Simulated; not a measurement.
{"formula": "VIrGe", "space_group": "F-43m", "property": "refractive index and optical absorption", "method": {"name": "r²SCAN by independent particles, moved to HSE06's gap, without excitons, local fields, phonons or spin–orbit coupling", "program": "dft", "known_error": "In our tests on 54 crystals with direct gaps over 1.2 eV, it missed the refractive index measured below the gap by 3% on average, while Abbe numbers were about a quarter too high, and absorption near the edge was often only half the measured."}, "notes": ["If p, d or f levels of Ir form a band edge, spin–orbit coupling mixes them, which can brighten a weak or forbidden transition, though not one that parity forbids.", "The onsets share the error of HSE06's gap. In our tests on nine compounds of Pd, Pt or Ir without moments, none an oxide, fluoride or chloride, HSE06 missed the measured gap by 0.3 eV on average, either way.", "Coordinates of k are in the reciprocal axes of the conventional cell.", "The remaining notes are on the crystal's structure and ground state.", "In an intermetallic compound, boride, carbide or silicide of a transition metal, the gap in r²SCAN can be too wide as well as too narrow."], "caution": "Some of these results are doubtful; see the notes after them.", "structure": {"cell": {"a": 5.797}, "sites": [["V", "4a", 0, 0, 0], ["Ir", "4c", 0.25, 0.25, 0.25], ["Ge", "4b", 0.5, 0.5, 0.5]], "relaxed_in": "r²SCAN", "starting_structure": "a calculated one from the Alexandria database"}, "values": {"refractive_index_at_long_wavelengths": 4.64, "electronic_permittivity": 21.5, "refractive_index_at_589_nm": 6.89, "abbe_number": null, "onset_of_direct_absorption_at_1_per_μm_eV": 1.89, "onset_above_band_gap_eV": 0.63, "onset_of_direct_absorption_at_10_per_μm_eV": 1.9, "direct_absorption_at_589_nm_per_μm": 83, "efficiency_of_an_ideal_solar_cell_0.5_μm_thick_by_direct_absorption_percent": 14.9}, "ground_state": {"method": "r²SCAN", "program": "dft", "energy_above_hull_meV_per_atom": 0, "magnetic_order": "none"}, "notes_on_the_results": {"notes": ["Every transition is moved up by 0.54 eV, which makes the least direct gap 1.89 eV, as in HSE06. The band gap in HSE06 is 1.26 eV, and without phonons nothing is absorbed between the two.", "The transition across r²SCAN's least direct gap, at a point near k = (0.87, 0.46, 0), is weak: its Kane energy 2|p|²/m is 0.67 eV, as a mean over polarisations. The first transition at that point whose mean Kane energy is 1 eV or more lies 2.63 eV higher. But absorption is strong just above that gap, so the transition across the least direct gap doesn't describe the edge.", "Up to 9 eV, the mean ε₂, smoothed, has peaks of 48 at 2.2 eV, 24 at 5.0 eV and 8.3 at 7.6 eV.", "Light of 589 nm lies above the direct gap, so the index there is the real part of a complex one, which we haven't tested and which can change fast with the wavelength. The index doesn't rise from 656 nm to 486, where it is 7.68 and 4.50, so it has no Abbe number.", "Sunlight (AM1.5G) offers 37.3 mA/cm² above the band gap of 1.26 eV, of which a film 500 nm thick on a mirror, with no reflection at its front, absorbs 17.3 by direct transitions. With only the radiative loss of a perfect absorber with that gap, a film's efficiency would be 14.9%. With so indirect a gap a real film also absorbs with a phonon's help, as silicon does, and could be far more efficient.", "Spin–orbit coupling, which is left out, narrows the least direct gap by 0.17 eV, and may move the onsets by as much."]}, "run_times": {"this_property": ["HSE06 single point with band energies (3 atoms, 7×7×7 k-mesh, bands at 8 k-points): 11 s on 16 vCPUs (AMD EPYC).", "r²SCAN single point with independent-particle optics, 2 runs (3 atoms, 9×9×9 k-mesh): 7 s (1 k-point for the optics, 15 empty bands) and 17 s (21 empty bands) on 4 vCPUs (AMD EPYC).", "Together these used 4.5 vCPU-minutes."]}}